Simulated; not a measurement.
{"formula": "LuN", "space_group": "Fm-3m", "property": "relaxed structure and ground state", "method": {"name": "HSEsol", "program": "dft", "in_general": "The crystal is relaxed with density functional theory in a plane-wave PAW code, using HSEsol, a hybrid of PBEsol with a quarter of exact exchange at short range, with spin. DFT starts from a learned potential's guess (PET-MAD or PET-OMat) where that lies near the starting structure, and from the starting structure too where the guess goes far. A few collinear magnetic orders are tried wherever a moment survives, and the relaxation keeps the starting symmetry unless such an order lowers it. All this is at 0 K, for perfectly ordered crystals, without zero-point energy, spin–orbit coupling, a Hubbard U or long-range dispersion forces. Here r²SCAN relaxes each crystal first and searches its magnetic orders. HSEsol then relaxes it again on a coarser k-mesh, and its energy is corrected to the usual mesh by the change that r²SCAN shows between the two. In HSE06, where we tested it, that leaves an error of about 2 meV per atom in an insulator, and up to 20 in a metal. Where both functionals give a crystal no moments and a gap of over 0.15 eV, and r²SCAN shows that the coarser mesh displaces its structure, that is corrected in the same way.", "caveats": ["HSEsol keeps HSE06's screening length, which HSE06's authors chose partly by its agreement with 13 solids' measured band gaps, and this crystal may have been among them."]}, "structure": {"cell": {"a": 4.72}, "sites": [["Lu", "4a", 0, 0, 0], ["N", "4b", 0.5, 0.5, 0.5]], "relaxed_in": "HSEsol", "starting_structure": "a measured one from the Crystallography Open Database", "before_relaxation": {"space_group": "Fm-3m", "cell": {"a": 4.766}, "sites": [["Lu", "4a", 0, 0, 0], ["N", "4b", 0.5, 0.5, 0.5]]}}, "values": {"volume_Å3_per_atom": 13.14, "density_g_per_cm3": 11.94, "formation_energy_eV_per_atom": -2.012, "band_gap_eV": 0.72, "least_direct_gap_eV": 1.45, "magnetic_order": "none"}, "measured": ["Measured at an unlisted temperature: a = 4.766 Å (Wyckoff, Crystal Structures, volume 1, 1963; COD 9008670). The relaxed volume is 2.9% smaller."], "notes_on_the_results": {"notes": ["Relaxed LuN: space group Fm-3m, 2 atoms in the primitive cell, 13.14 Å³ per atom, 11.94 g/cm³", "Neighbours: Lu has 6 N at 2.36 Å and 12 Lu at 3.34 Å [LuN₆ octahedron]. N has 6 Lu at 2.36 Å.", "Formation energy: −2.012 eV per atom, from hcp Lu (space group P6_3/mmc, ferromagnetic in the lowest state that our search found in HSEsol, unlike the real metal) and N₂ molecules.", "Magnetism: no moments.", "r²SCAN had relaxed the crystal to 13.29 Å³ per atom.", "Band gap (HSEsol): 0.72 eV, indirect, from Γ to X. The least direct gap is 1.45 eV, at X. On this structure r²SCAN's gap is 0.15 eV, and its least direct gap is 0.84 eV."]}, "run_times": {"this_calculation": ["r²SCAN single point, 7 runs (2 atoms): from 4 s (7×7×7 k-mesh, spin-polarised) to 5 s (432 k-points, light settings) on 4 vCPUs (Intel Xeon), summing to 32 s.", "r²SCAN relaxation (2 atoms, 9×9×9 k-mesh, 4 steps): 4 s on 4 vCPUs (Intel Xeon).", "HSEsol relaxation (2 atoms, 7×7×7 k-mesh, 4 steps): 20 s on 16 vCPUs (Intel Xeon).", "r²SCAN single point with band energies, 2 runs (2 atoms, 9×9×9 k-mesh): 3 s (bands at 5 k-points) and 6 s (bands at 145 k-points) on 4 vCPUs (Intel Xeon).", "HSEsol single point (2 atoms, 8×8×8 k-mesh): 4 s on 16 vCPUs (AMD EPYC).", "Together these used 9.4 vCPU-minutes."]}}